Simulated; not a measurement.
{"molecule": "WCl2(OH)", "what": "How dichloro(hydroxo)tungsten ionises, takes up an electron and breaks into ions, in the gas", "formula": "HCl2OW", "ligands": {"OH": "hydroxo"}, "about": "Each species is calculated as one molecule in vacuum, in its lowest form found. Molecules are chosen to fill series, and some have never been made.", "series": ["The ions of MCl2(OH), in the gas", "The ions of WCl2X, in the gas", "The ions of WClₙ(OH), in the gas", "The ions of WCl₃₋ₙ(OH)ₙ, in the gas", "Ions by the loss of Cl from MCl2(OH), in the gas", "Ions by the loss of Cl from WCl2X, in the gas", "Ions by the loss of Cl from WClₙ(OH), in the gas", "Ions by the loss of OH from MCl2(OH), in the gas", "Ions by the loss of X from WCl2X, in the gas", "Ions by the loss of OH from WClₙ(OH), in the gas"], "method": {"program": "PySCF 2.15.1, with density fitting. Our own code converges most of its orbitals, by direct minimisation, moves the atoms, and does some of its sums in a faster order.", "structures": "Relaxed in ωB97X-D3(BJ) and def2-TZVP (def2-SVP on C and H past 12 atoms), with core potentials beyond Kr, and with diffuse s and p functions for an anion. Differences of its forces gave the harmonic vibrations. Hirshfeld's charges and spins rest on spherical, spin-restricted Hartree–Fock atoms in their ground configurations, with fractional fillings.", "search": "A neutral's shapes, conformers and spins were searched with the learned potential OrbMol-v2, and then with DFT. Each ion was relaxed in its likely spins, first in def2-SVP, from the neutral's structure, from forms that the potential proposed and, with up to 8 atoms, from stretched and bent ones. It's the lowest form that any start reached, even if its bonds changed. Other isomers weren't searched for, and may lie lower.", "energies": "Differences of single points on those structures, with all electrons and scalar relativity (X2C), in x2c-TZVPPall with diffuse s, p and d functions (on H, x2c-TZVPall with a diffuse s). Each electronic state is the lowest found in ωB97X-D3(BJ), and the other methods start from it. Open shells are unrestricted, and so is a singlet where that was found to lower it. The main method is ωB97M-V, whose VV10 term is added after convergence, and B2GP-PLYP is a double hybrid. Each species has the spin that is lowest in ωB97M-V, unless all three other functionals put another lower. PBE0, and r²SCAN more so, tend to spread a hole or an extra electron too widely, which makes such ions too stable. An anion counts only if it holds its electron, in ωB97M-V and at its own structure, since the energy of one that doesn't depends on the basis.", "CCSD(T)": "On BHandHLYP's determinant of the same state, in x2c-QZVPPall with diffuse s to f functions (on H, x2c-TZVPPall with diffuse s and p). The empty orbitals are cut to the natural ones with fillings over about 10⁻⁴, and MP2 adds the rest. The valence is correlated, with the outer core of groups 1 to 12 and the filled d shell of groups 13 and 14. It isn't extrapolated to a complete basis.", "shared_terms": "Every method's value includes the same spin–orbit shift, from two-component X2C with Boettger's screening, in a split-valence basis, with 30% exact and 70% non-collinear Slater exchange, whose spin part is scaled where a transition metal's spin would otherwise change. In tests that scaling itself lowered a state by up to 0.14 eV (2% of an ionisation energy), and which states had it isn't recorded. The shift can also miss much of a degenerate level's lowering, which matters most in small radicals of heavy metals. Adiabatic values and thresholds are for 0 K, with the same unscaled zero-point energies. Vertical ones have none. An affinity is positive where the anion lies below the neutral.", "neutrals_whose_search_was_refined_in_PBE0-D3(BJ)_in_dft": ["WCl2", "OH"]}, "checks_against_measurements": ["On 24 measured vertical ionisation energies of transition metals' compounds (d⁰ and d¹⁰ halides and oxides, metallocenes and two carbonyls), ωB97M-V is off by a mean of 0.22 eV (2.3%), which passes the limit of 5% that was set beforehand, as do its trends. It had no case like this one, so this counts as unchecked.", "On 23 measured adiabatic ionisation energies of transition metals' compounds (small oxides, carbonyls, Cp compounds and three monofluorides), ωB97M-V is off by a mean of 0.22 eV (2.9%), which passes the limit of 5% that was set beforehand, as do its trends. It had no case like this one, so this counts as unchecked.", "On 36 measured adiabatic electron affinities of transition metals' compounds (mostly oxides and carbonyls, with only two halides), ωB97M-V is off by a mean of 0.20 eV (9.8%), which passes the limit of 12% that was set beforehand, as do its trends. It had no case like this one, so this counts as unchecked.", "On 14 measured vertical detachment energies (two thirds of them of metal halides' closed-shell anions), ωB97M-V is off by a mean of 0.13 eV (2.7%), but that is too few to judge. It gave no value for 1 more. Its mean signed error is -2.0%, and its largest is 0.22 eV. Its differences between related molecules are 17% off, and 5 of the 5 that are clearly not zero have the right sign. The other methods' mean errors are PBE0-D3(BJ) 11.1% on 14, r²SCAN-D4 15.0% on 14, B2GP-PLYP-D3(BJ) 5.4% on 14, CCSD(T) 1.2% on 14.", "On 16 measured thresholds of dissociative ionisation (of halomethanes, three hydrides and three carbonyls), ωB97M-V is off by a mean of 0.25 eV (2.1%), which passes the limit of 3% that was set beforehand, as do its trends. It had no case like this one, so this counts as unchecked.", "Vertical affinities and the other thresholds have no check of their own."], "check_of_the_search": "120 of these molecules, of up to 25 atoms, were drawn at random and calculated again from other starts, with twice the search. Of 63 main-group ones, 59 kept their ionisation energies and adiabatic affinity within 0.05 eV (about 0.5% of an ionisation energy), and in 1 a value changed by over 0.2 eV or only one search found the ion. Of 57 with a transition metal, 54 kept their ionisation energies and adiabatic affinity within 0.05 eV (about 0.5% of an ionisation energy), and in none a value changed by over 0.2 eV or only one search found the ion.", "check_in_a_second_code": "Psi4 1.11 repeated ωB97M-V's single points for 56 small molecules drawn at random, from its own first guess and with no search for the electronic state. Of 99 adiabatic ionisation energies and affinities, 88 agree within 0.02 eV (about 0.2% of an ionisation energy, or 1% of an affinity), and 9 differ by over 0.1 eV. In 8 of those Psi4's total energies are the higher, as they would be if it stopped in a higher state. The median difference is 0.3 meV. ", "doubts": ["Some of these results are doubtful; see the notes after them."], "ionisation": {"vertical_ionisation_energy": {"eV": {"ωB97M-V": 8.31, "PBE0-D3(BJ)": 8.25, "r²SCAN-D4": 8.06, "B2GP-PLYP-D3(BJ)": 8.13, "CCSD(T)": 8.22}, "agreement": "They agree on its sign, and span 0.25 eV (3% of ωB97M-V's).", "of_which_eV": {"spin–orbit": -0.14}}, "adiabatic_ionisation_energy": {"eV": {"ωB97M-V": 7.7, "PBE0-D3(BJ)": 7.67, "r²SCAN-D4": 7.54, "B2GP-PLYP-D3(BJ)": 7.58, "CCSD(T)": 7.69}, "agreement": "They agree on its sign, and span 0.16 eV (2% of ωB97M-V's).", "of_which_eV": {"zero-point": -0.01, "spin–orbit": -0.08}}, "the_ion's_relaxation_from_the_neutral's_structure_in_ωB97M-V_eV": -0.66, "the_orbital_that_is_emptied_in_ωB97M-V": {"percent_on": {"W 5d": 73, "Cl 3p": 25}, "rms_radius_Å": 1.6, "without_that_electron_it_is_a": "triplet"}}, "attachment": {"vertical_electron_affinity": {"eV": {"ωB97M-V": 1.16, "PBE0-D3(BJ)": 1.03, "r²SCAN-D4": 1.05, "B2GP-PLYP-D3(BJ)": 1.21, "CCSD(T)": 1.25}, "agreement": "They agree on its sign, and span 0.22 eV (19% of ωB97M-V's).", "of_which_eV": {"spin–orbit": 0.01}}, "adiabatic_electron_affinity": {"eV": {"ωB97M-V": 1.26, "PBE0-D3(BJ)": 1.11, "r²SCAN-D4": 1.14, "B2GP-PLYP-D3(BJ)": 1.3, "CCSD(T)": 1.36}, "agreement": "They agree on its sign, and span 0.25 eV (20% of ωB97M-V's).", "of_which_eV": {"zero-point": 0.02, "spin–orbit": 0.01}}, "anion's_vertical_detachment_energy": {"eV": {"ωB97M-V": 1.37, "PBE0-D3(BJ)": 1.23, "r²SCAN-D4": 1.24, "B2GP-PLYP-D3(BJ)": 1.41, "CCSD(T)": 1.44}, "agreement": "They agree on its sign, and span 0.21 eV (15% of ωB97M-V's).", "of_which_eV": {"spin–orbit": 0.02}}, "the_ion's_relaxation_from_the_neutral's_structure_in_ωB97M-V_eV": -0.08, "the_extra_electron's_orbital_in_the_relaxed_anion_in_ωB97M-V": {"percent_on": {"W 5d": 57, "W 6s": 36, "beyond the free atoms' filled and partly filled shells": 5}, "rms_radius_Å": 1.9, "without_that_electron_it_is_a": "quartet"}}, "breaking": {"a_threshold_is": "The least energy that an electron has to bring, for two parts at rest in their lowest forms. An ion can appear later than that, since no barrier or rate of breaking is calculated, and attachment happens only at the molecule's resonances, which aren't calculated either. A negative threshold means that the step gives out energy. To break a bond into neutrals or an ion pair, an electron usually has to excite the molecule first, which can take several eV more than the energy given. Only the breaks that are listed were calculated, and another, such as one within a ligand or the loss of H2 or HX, may need less.", "breaks": [{"parts": [{"species": "WCl(OH)", "name": "chloro(hydroxo)tungsten", "spins": {"WCl(OH)": "triplet", "WCl(OH)⁺": "quartet", "WCl(OH)⁻": "quartet"}, "in_ωB97M-V_eV": {"adiabatic ionisation energy": 7.72, "adiabatic electron affinity": 1.13}}, {"species": "Cl", "name": "chlorine atom", "spins": {"Cl": "doublet", "Cl⁺": "triplet", "Cl⁻": "singlet"}, "in_ωB97M-V_eV": {"adiabatic ionisation energy": 12.99, "adiabatic electron affinity": 3.59}}], "thresholds": [{"bond dissociation energy at 0 K": "WCl2(OH) → WCl(OH) + Cl", "eV": {"ωB97M-V": 4.12, "PBE0-D3(BJ)": 4.52, "r²SCAN-D4": 4.75, "B2GP-PLYP-D3(BJ)": 4.23, "CCSD(T)": 4.19}, "agreement": "They agree on its sign, and span 0.63 eV (15% of ωB97M-V's).", "of_which_eV": {"zero-point": -0.04, "spin–orbit": -0.18}}, {"dissociative ionisation": "e⁻ + WCl2(OH) → WCl(OH)⁺ + Cl + 2 e⁻", "eV": {"ωB97M-V": 11.84, "PBE0-D3(BJ)": 11.81, "r²SCAN-D4": 11.81, "B2GP-PLYP-D3(BJ)": 11.74, "CCSD(T)": 11.69}, "agreement": "They agree on its sign, and span 0.15 eV (1% of ωB97M-V's).", "of_which_eV": {"zero-point": -0.03, "spin–orbit": -0.05}, "dissociation_energy_of_WCl2(OH)⁺_into_these_in_ωB97M-V_eV": 4.14}, {"dissociative ionisation": "e⁻ + WCl2(OH) → WCl(OH) + Cl⁺ + 2 e⁻", "eV": {"ωB97M-V": 17.1, "PBE0-D3(BJ)": 17.49, "r²SCAN-D4": 17.78, "B2GP-PLYP-D3(BJ)": 17.11, "CCSD(T)": 17.09}, "agreement": "They agree on its sign, and span 0.69 eV (4% of ωB97M-V's).", "of_which_eV": {"zero-point": -0.04, "spin–orbit": -0.15}, "dissociation_energy_of_WCl2(OH)⁺_into_these_in_ωB97M-V_eV": 9.41}, {"dissociative attachment": "e⁻ + WCl2(OH) → WCl(OH)⁻ + Cl", "eV": {"ωB97M-V": 2.99, "PBE0-D3(BJ)": 3.29, "r²SCAN-D4": 3.49, "B2GP-PLYP-D3(BJ)": 3.1, "CCSD(T)": 2.93}, "agreement": "They agree on its sign, and span 0.56 eV (19% of ωB97M-V's).", "of_which_eV": {"zero-point": -0.08, "spin–orbit": -0.06}, "dissociation_energy_of_WCl2(OH)⁻_into_these_in_ωB97M-V_eV": 4.25}, {"dissociative attachment": "e⁻ + WCl2(OH) → WCl(OH) + Cl⁻", "eV": {"ωB97M-V": 0.53, "PBE0-D3(BJ)": 1.0, "r²SCAN-D4": 1.18, "B2GP-PLYP-D3(BJ)": 0.72, "CCSD(T)": 0.67}, "agreement": "They agree on its sign, and span 0.65 eV (123% of ωB97M-V's).", "of_which_eV": {"zero-point": -0.04, "spin–orbit": -0.14}, "dissociation_energy_of_WCl2(OH)⁻_into_these_in_ωB97M-V_eV": 1.8}, {"ion pair": "e⁻ + WCl2(OH) → WCl(OH)⁺ + Cl⁻ + e⁻", "eV": {"ωB97M-V": 8.25, "PBE0-D3(BJ)": 8.29, "r²SCAN-D4": 8.24, "B2GP-PLYP-D3(BJ)": 8.23, "CCSD(T)": 8.17}, "agreement": "They agree on its sign, and span 0.12 eV (1% of ωB97M-V's).", "of_which_eV": {"zero-point": -0.03, "spin–orbit": -0.01}}]}, {"parts": [{"species": "WCl2", "name": "tungsten dichloride", "spins": {"WCl2": "quintet", "WCl2⁺": "quartet", "WCl2⁻": "quartet"}, "in_ωB97M-V_eV": {"adiabatic ionisation energy": 8.04, "adiabatic electron affinity": 2.15}}, {"species": "OH", "name": "hydroxyl radical", "spins": {"OH": "doublet", "OH⁺": "triplet", "OH⁻": "singlet"}, "in_ωB97M-V_eV": {"adiabatic ionisation energy": 12.98, "adiabatic electron affinity": 1.7}}], "thresholds": [{"bond dissociation energy at 0 K": "WCl2(OH) → WCl2 + OH", "eV": {"ωB97M-V": 4.85, "PBE0-D3(BJ)": 4.76, "r²SCAN-D4": 4.84, "B2GP-PLYP-D3(BJ)": 4.91, "CCSD(T)": 4.81}, "agreement": "They agree on its sign, and span 0.15 eV (3% of ωB97M-V's).", "of_which_eV": {"zero-point": -0.14, "spin–orbit": 0.02}}, {"dissociative ionisation": "e⁻ + WCl2(OH) → WCl2⁺ + OH + 2 e⁻", "eV": {"ωB97M-V": 12.89, "PBE0-D3(BJ)": 12.77, "r²SCAN-D4": 12.76, "B2GP-PLYP-D3(BJ)": 12.82, "CCSD(T)": 12.79}, "agreement": "They agree on its sign, and span 0.13 eV (1% of ωB97M-V's).", "of_which_eV": {"zero-point": -0.13, "spin–orbit": 0.0}, "dissociation_energy_of_WCl2(OH)⁺_into_these_in_ωB97M-V_eV": 5.19}, {"dissociative ionisation": "e⁻ + WCl2(OH) → WCl2 + OH⁺ + 2 e⁻", "eV": {"ωB97M-V": 17.83, "PBE0-D3(BJ)": 17.71, "r²SCAN-D4": 17.84, "B2GP-PLYP-D3(BJ)": 17.84, "CCSD(T)": 17.74}, "agreement": "They agree on its sign, and span 0.13 eV (1% of ωB97M-V's).", "of_which_eV": {"zero-point": -0.18, "spin–orbit": 0.02}, "dissociation_energy_of_WCl2(OH)⁺_into_these_in_ωB97M-V_eV": 10.13}, {"dissociative attachment": "e⁻ + WCl2(OH) → WCl2⁻ + OH", "eV": {"ωB97M-V": 2.7, "PBE0-D3(BJ)": 2.98, "r²SCAN-D4": 3.2, "B2GP-PLYP-D3(BJ)": 2.87, "CCSD(T)": 2.75}, "agreement": "They agree on its sign, and span 0.50 eV (19% of ωB97M-V's).", "of_which_eV": {"zero-point": -0.15, "spin–orbit": -0.21}, "dissociation_energy_of_WCl2(OH)⁻_into_these_in_ωB97M-V_eV": 3.97}, {"dissociative attachment": "e⁻ + WCl2(OH) → WCl2 + OH⁻", "eV": {"ωB97M-V": 3.15, "PBE0-D3(BJ)": 3.18, "r²SCAN-D4": 3.23, "B2GP-PLYP-D3(BJ)": 3.17, "CCSD(T)": 3.03}, "agreement": "They agree on its sign, and span 0.20 eV (6% of ωB97M-V's).", "of_which_eV": {"zero-point": -0.14, "spin–orbit": 0.02}, "dissociation_energy_of_WCl2(OH)⁻_into_these_in_ωB97M-V_eV": 4.41}, {"ion pair": "e⁻ + WCl2(OH) → WCl2⁺ + OH⁻ + e⁻", "eV": {"ωB97M-V": 11.19, "PBE0-D3(BJ)": 11.2, "r²SCAN-D4": 11.15, "B2GP-PLYP-D3(BJ)": 11.08, "CCSD(T)": 11.01}, "agreement": "They agree on its sign, and span 0.19 eV (2% of ωB97M-V's).", "of_which_eV": {"zero-point": -0.13, "spin–orbit": 0.0}}]}], "notes": ["In ωB97M-V the lowest dissociative ionisation here is e⁻ + WCl2(OH) → WCl(OH)⁺ + Cl + 2 e⁻, at 11.84 eV. It's the lowest in the other methods too.", "In ωB97M-V the lowest dissociative attachment here is e⁻ + WCl2(OH) → WCl(OH) + Cl⁻, at 0.53 eV. It's the lowest in the other methods too."]}, "structures": [{"species": "WCl2(OH)", "spin": "quartet", "⟨S²⟩_in_ωB97M-V": 3.76, "spins_relaxed": ["doublet", "quartet"], "electronic_energies_of_other_low_spins_over_this_one_eV": {"doublet": {"ωB97M-V": 0.34, "PBE0-D3(BJ)": 0.47, "r²SCAN-D4": 0.33, "B2GP-PLYP-D3(BJ)": 0.4, "note": "This is a mixture of spins (⟨S²⟩ is 1.38 in ωB97M-V), so the pure doublet's gap may differ much."}}, "starts_relaxed": {"by the learned potential": 50, "by DFT": 10}, "in_ωB97X-D3(BJ)": {"parts": [{"part": "W", "count": 1, "Hirshfeld_charge_e": 0.47, "Hirshfeld_spin": 2.67}, {"part": "Cl", "count": 2, "distances_Å": {"W–Cl": 2.269}, "Hirshfeld_charge_e": -0.17, "Hirshfeld_spin": 0.12}, {"part": "OH", "count": 1, "distances_Å": {"W–O": 1.879}, "Hirshfeld_charge_e": -0.12, "Hirshfeld_spin": 0.1}], "angles_degrees": {"Cl–W–Cl": [123], "Cl–W–O": [118]}, "zero_point_energy_eV": 0.428, "harmonic_wavenumbers_cm⁻¹": "94 98 153 400 419 463 720 729 3828", "atoms_Å": "W 0.000 0.000 0.000; Cl -1.509 1.459 -0.861; Cl 0.259 -0.366 2.224; O 1.127 -0.917 -1.191; H 1.978 -0.558 -1.469"}}, {"species": "WCl2(OH)⁺", "spin": "triplet", "⟨S²⟩_in_ωB97M-V": 2.01, "spins_relaxed": ["singlet", "triplet", "quintet"], "electronic_energies_of_other_low_spins_over_this_one_eV": {"singlet": {"ωB97M-V": 0.01, "PBE0-D3(BJ)": 0.13, "r²SCAN-D4": 0.04, "B2GP-PLYP-D3(BJ)": 0.06, "note": "This is a mixture of spins (⟨S²⟩ is 0.56 in ωB97M-V), so the pure singlet's gap may differ much."}}, "starts_relaxed": {"by the learned potential": 48, "by DFT": 15}, "in_ωB97X-D3(BJ)": {"parts": [{"part": "W", "count": 1, "Hirshfeld_charge_e": 0.83, "Hirshfeld_spin": 1.79}, {"part": "Cl", "count": 2, "distances_Å": {"W–Cl": 2.191}, "Hirshfeld_charge_e": 0.04, "Hirshfeld_spin": 0.1}, {"part": "OH", "count": 1, "distances_Å": {"W–O": 1.778}, "Hirshfeld_charge_e": 0.09, "Hirshfeld_spin": -0.01}], "angles_degrees": {"Cl–W–Cl": [110], "Cl–W–O": [124, 126]}, "zero_point_energy_eV": 0.413, "harmonic_wavenumbers_cm⁻¹": "57 90 123 251 465 473 501 891 3817", "atoms_Å": "W 0.000 0.000 0.000; Cl -1.986 0.670 -0.638; Cl 0.232 0.248 2.165; O 1.262 -0.657 -1.067; H 1.924 -1.010 -1.677"}}, {"species": "WCl2(OH)⁻", "spin": "triplet", "⟨S²⟩_in_ωB97M-V": 2.02, "spins_relaxed": ["singlet", "triplet", "quintet"], "electronic_energies_of_other_low_spins_over_this_one_eV": {"quintet": {"ωB97M-V": 0.04, "PBE0-D3(BJ)": -0.08, "r²SCAN-D4": -0.03, "B2GP-PLYP-D3(BJ)": 0.15}, "singlet": {"ωB97M-V": 0.36, "PBE0-D3(BJ)": 0.35, "r²SCAN-D4": 0.27, "B2GP-PLYP-D3(BJ)": 0.39, "note": "This is a mixture of spins (⟨S²⟩ is 1.04 in ωB97M-V), so the pure singlet's gap may differ much. It's probably about twice as large."}}, "starts_relaxed": {"by the learned potential": 66, "by DFT": 22}, "in_ωB97X-D3(BJ)": {"parts": [{"part": "W", "count": 1, "Hirshfeld_charge_e": -0.1, "Hirshfeld_spin": 1.78}, {"part": "Cl", "count": 2, "distances_Å": {"W–Cl": 2.315}, "Hirshfeld_charge_e": -0.33, "Hirshfeld_spin": 0.09}, {"part": "OH", "count": 1, "distances_Å": {"W–O": 1.899}, "Hirshfeld_charge_e": -0.24, "Hirshfeld_spin": 0.05}], "angles_degrees": {"Cl–W–Cl": [131], "Cl–W–O": [115]}, "zero_point_energy_eV": 0.406, "harmonic_wavenumbers_cm⁻¹": "76 101 136 346 358 493 637 740 3667", "atoms_Å": "W 0.000 0.000 0.000; Cl -1.729 1.234 -0.920; Cl 0.605 -0.328 2.210; O 1.084 -0.912 -1.264; H 1.809 -0.311 -1.506"}}], "notes_on_the_results": {"doubts": ["The singlet of WCl2(OH)⁺ lies too close to its triplet to be sure of its spin.", "The methods disagree on the spin of WCl2(OH)⁻: the quintet is lower in PBE0-D3(BJ) and r²SCAN-D4, by up to 0.08 eV. The relaxed WCl2(OH)⁻ is taken as the triplet in every method.", "The methods disagree on the spin of WCl(OH): the quintet is lower in PBE0-D3(BJ) and r²SCAN-D4, by up to 0.24 eV. The relaxed WCl(OH) is taken as the triplet in every method.", "The methods disagree on the spin of WCl(OH): the singlet is lower in r²SCAN-D4, by up to 0.13 eV. The relaxed WCl(OH) is taken as the triplet in every method.", "The triplet of WCl2 lies too close to its quintet to be sure of its spin.", "The methods disagree on the spin of WCl2⁻: the sextet is lower in PBE0-D3(BJ) and r²SCAN-D4, by up to 0.41 eV. The relaxed WCl2⁻ is taken as the quartet in every method."]}, "run_times": ["search over shapes, conformers and spins, with the learned potential OrbMol-v2, 2 runs (4 to 5 atoms): 24 to 27 s each on 4 vCPUs (AMD EPYC, Intel Xeon).", "ωB97X-D3(BJ) relaxations of a neutral species, with its vibrations, and its single points in four functionals and with spin–orbit coupling, and its ions at that structure, its Hartree–Fock orbitals and its dipole in small fields, in PySCF, 5 runs (1 to 5 atoms): 20 to 1,441 s each on 4 vCPUs (AMD EPYC).", "CCSD(T) in a quadruple-zeta basis, in PySCF, 6 runs (5 atoms): 343 to 1,120 s each on 16 vCPUs (AMD EPYC, Intel Xeon).", "search over the ions' shapes, conformers and spins, with the learned potential OrbMol-v2, 3 runs (3 to 5 atoms): 25 to 35 s each on 4 vCPUs (AMD EPYC).", "ωB97X-D3(BJ) relaxations of a cation, with its vibrations, and its single points in four functionals and with spin–orbit coupling, in PySCF, 5 runs (1 to 5 atoms): 14 to 1,194 s each on 4 vCPUs (AMD EPYC).", "ωB97X-D3(BJ) relaxations of an anion, with its vibrations, and its single points in four functionals and with spin–orbit coupling, in PySCF, 5 runs (1 to 5 atoms): 13 to 2,448 s each on 4 vCPUs (AMD EPYC).", "CCSD(T) in a quadruple-zeta basis, in PySCF, 12 runs (3 to 4 atoms): 191 to 536 s each on 8 vCPUs (AMD EPYC, Intel Xeon).", "CCSD(T) in a quadruple-zeta basis, in PySCF, 6 runs (1 to 2 atoms): 6 to 10 s each on 4 vCPUs (AMD EPYC)."]}